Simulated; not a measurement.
{"formula": "Sr(OH)I", "space_group": "Pnma", "property": "lattice thermal conductivity", "of": {"temperature_K": 300}, "method": {"name": "the phonons' Boltzmann equation with three-phonon, four-phonon and isotope scattering, and wave-like tunnelling between branches, on forces from r²SCAN", "program": "The DFT code, phono3py 4.13 and FourPhonon 1.3, with our own scripts for the force constants", "known_error": "In our tests near 300 K, some in PBEsol, crystals that were too anharmonic for this method or had imaginary modes came out at 0.3 to 4 times the measured value."}, "notes": ["The crystal is taken as perfectly ordered, and any mixing of its elements on one kind of site, as in a solid solution, would usually lower the conductivity, and greatly if their masses differ widely.", "Wavevectors q are in the reciprocal axes of the conventional cell.", "The values leave out spin–orbit coupling.", "The remaining notes are on the crystal's structure and ground state.", "The gap in r²SCAN is typically 20 to 30% too narrow, by our tests.", "With spin–orbit coupling a gap in r²SCAN is usually too narrow, so it needn't be nearer the real one than the gap without."], "caution": "Some of these results are doubtful; see the notes after them.", "values": {"conductivity_W_per_m_K": null}, "structure": {"cell": {"a": 7.754, "b": 4.26, "c": 10.823}, "sites": [["Sr", "4c", 0.1779, 0.25, 0.0792], ["O", "4c", 0.3678, 0.25, 0.4692], ["H", "4c", 0.2834, 0.25, 0.4037], ["I", "4c", 0.4736, 0.25, 0.8203]], "relaxed_in": "r²SCAN", "starting_structure": "a calculated one from the Materials Project"}, "ground_state": {"method": "r²SCAN", "program": "dft", "energy_above_hull_meV_per_atom": 0, "magnetic_order": "none"}, "notes_on_the_results": {"notes": ["The conductivity isn't settled, since the calculation gives its phonons a mean width of 20.0% of their frequencies, counting none as over 100%, which is too wide for the method, whose limit is 8%. That width may be the method's error, since the crystal has stiff bonds, with phonons up to 3771 cm⁻¹, and where such bonds swing, as in a molecular ion, this method can overstate four-phonon scattering. Without four-phonon scattering, whose calculated rates are unsure once they are so high, the mean width would be 2.1%. The fitted force constants give no imaginary phonon.", "The solution itself came to 1.07 W/(m K), as a mean over directions. That and the figures below may be far off, and count as no values. In our tests, crystals that were too anharmonic mostly came out at 0.4 to 0.9 times their measured conductivities, but CuI at 4 times. The force constants were fitted to the forces in 86 randomly displaced supercells, with Born charges found by perturbation theory with r²SCAN.", "By direction, the solution came to 1.07 W/(m K) along a, 1.03 along b and 1.12 along c.", "The heat capacity is 1.48 MJ/(m³ K). In displacements as large as classical thermal motion's, the cubic forces are 22% of the harmonic ones. The strongest bonds set that figure, which says little of a loosely held atom. Over all the modes, most of which carry little heat, the phonons' widths are on average 20.0% of their frequencies, and would be 2.1% without four-phonon scattering. Four-phonon collisions make 39% of the scattering of those that carry the heat.", "Half of the heat is carried by phonons below 43 cm⁻¹, and nine tenths below 285, in a spectrum that reaches 3771 and whose widest gap runs from 609 to 3768. Half is carried by free paths of over 2.3 nm, in modes that hold 3.5% of the heat capacity. Half is carried by phonons that are faster than 1.6 km/s, and half by those that live longer than 1.8 ps. These medians follow whichever modes still carry the heat, so more scattering can raise them.", "By frequency, in steps of 50 cm⁻¹ from zero, the shares of the heat are 54, 20, 10, 1, 0, 8 and 7%. By branch, counted from the lowest at each wavevector, the first 6 carry 9, 18, 18, 4, 3 and 3%, and the other 42 together 45%.", "These are the 8 modes with the largest shares of the heat on this mesh of 455 wavevectors, each with its number of equivalent wavevectors, its frequency, speed and lifetime, and their joint share: branch 3 at q = (0, 1/13, 0), ×2, 23 cm⁻¹, 3.6 km/s, 13 ps, 3.2%; branch 3 at q = (0, 0, 1/5), ×2, 17 cm⁻¹, 2.8 km/s, 20 ps, 2.9%; branch 3 at q = (1/7, 0, 0), ×2, 21 cm⁻¹, 3.3 km/s, 13 ps, 2.6%; branch 3 at q = (1/7, 0, 1/5), ×4, 27 cm⁻¹, 3.0 km/s, 7.2 ps, 2.2%; branch 2 at q = (1/7, 1/13, 1/5), ×8, 22 cm⁻¹, 2.1 km/s, 8.6 ps, 2.1%; branch 2 at q = (1/7, 1/13, 0), ×4, 19 cm⁻¹, 2.2 km/s, 14 ps, 2.0%; branch 2 at q = (1/7, 0, 1/5), ×4, 15 cm⁻¹, 1.6 km/s, 22 ps, 2.0%; branch 3 at q = (0, 1/13, 1/5), ×4, 27 cm⁻¹, 3.1 km/s, 5.2 ps, 1.6%. The modes nearest Γ also stand for the longer waves that the mesh misses, so their shares, and those of the lowest frequencies, depend on the mesh. The four-phonon rates are sampled at random, so the lifetime and share of a mode that is scattered mostly that way can be far off.", "It would be 80% higher without four-phonon scattering, the same with one isotope of each element, and the same by relaxation times, which treat every collision as resisting the flow. The rise without four-phonon scattering is more than those collisions' share suggests, partly since it rests on modes with little other scattering, which are sampled coarsely. Tunnelling between modes gives 54% of it, or 0.58 W/(m K), which is left out of the shares of the heat above. Our own correction for the longest sound waves, which phono3py's mesh samples poorly, gives 5% of the conductivity. In grains of 100 nm, whose walls scatter every phonon, it is 1.03 W/(m K), or 96% as much. That includes 0.58 W/(m K) of tunnelling, which was calculated again with the walls' scattering added to the modes' widths. Of the heat in those grains, tunnelling aside, half is carried below 50 cm⁻¹ and nine tenths below 286, and the lowest three branches carry 41%. With tunnelling, the conductivity within such a grain is 1.02 W/(m K) along a, 0.98 along b and 1.08 along c. Tunnelling isn't calculated again for the mean values without four-phonon scattering and with one isotope of each element, but is held at 0.58 W/(m K).", "By the fitted force constants, the lowest optical mode at Γ is 36 cm⁻¹, moving the atoms mostly along b, with 93% of its kinetic energy on I; and the lowest mode of the waves that double the cell, at q = (0, 0, 1/2), is 23 cm⁻¹, moving the atoms mostly along b, with 54% of its kinetic energy on I and 39% on Sr. Under 40 cm⁻¹ the fit can be off by tens of cm⁻¹, and can hide a weak instability. A mode can be low because its atoms are heavy, so these shares needn't show which atom is held most loosely.", "At 300 K its phonons are strongly damped. Heat then also shifts their frequencies, which is left out, and can change the value by a third or more. The widths and the four-phonon share may be too high, and the conductivity too low, since the crystal has stiff bonds, with phonons up to 3771 cm⁻¹, and where such bonds swing, as in a molecular ion, this method can overstate four-phonon scattering. Hydrogen's zero-point motion is large, and its effect on the force constants is left out. In our test, r²SCAN gave LiH 1.5 times its measured conductivity, and NaH 3 times a pressed pellet's.", "A separate calculation of its harmonic spectrum, by frozen waves, found no imaginary mode at its own wavevectors."]}, "run_times": {"this_property": ["Drawing of randomly displaced supercells: 2 s on 4 vCPUs (AMD EPYC).", "r²SCAN single point, 86 runs: from 9 s (64 atoms, 3 k-points) to 30 s (64 atoms, 2×2×2 k-mesh) on 16 vCPUs (AMD EPYC), summing to 21 min.", "r²SCAN single point, 4 runs (48 atoms, 3 k-points): 16 to 17 s each on 4 vCPUs (AMD EPYC), summing to 67 s.", "r²SCAN DFPT permittivity and Born charges with their ground state (16 atoms, 36 k-points, further k-points of its own for the field's response): 44 s on 16 vCPUs (AMD EPYC).", "phono3py and FourPhonon, phonon Boltzmann transport with three-phonon scattering and randomly sampled four-phonon processes, after a fit of force constants to given forces (16 atoms, 455 three-phonon q-points): 2.5 min on 16 vCPUs (Intel Xeon).", "Together these used 6.5 vCPU-hours."]}}